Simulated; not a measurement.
{"formula": "DyAsTe", "space_group": "Pnma", "property": "dielectric response", "method": {"name": "r²SCAN perturbation theory, at 0 K", "program": "our DFT code", "known_error": "In our tests against measurements, in r²SCAN, electronic permittivities of main-group and closed-shell compounds were typically 4% too high (65 crystals), and static ones from 20 to 40 were 16% off (20, mostly measured at room temperature), but no tested crystal had 4f in the core without being an oxide."}, "notes": ["In our tests on crystals that have gaps under 1.5 eV and no Pb or Bi, the electronic permittivity was up to 40% off.", "The indices and the reflectance, at normal incidence, hold well below the gap and above the vibrations, and the polarisability is by Clausius and Mossotti's relation. A single permittivity is a mean over directions, and the single index and the reflectance follow from the mean electronic permittivity. The principal indices are listed lowest first, and the birefringence is their spread.", "Tensors have x along a and y in the plane of a and b, and a Born tensor is that of the atom at its site's listed position, with a row for each direction of the field.", "The listed frequencies are harmonic, at Γ and transverse, with each degenerate set given once. Stability away from Γ wasn't calculated.", "The values leave out spin–orbit coupling.", "The remaining notes are on the crystal's structure and ground state.", "Dy is calculated as trivalent, with its 4f electrons held in the core, so their moment and levels are left out. Its PAW file is pslibrary's, regenerated with an added f projector that was set by agreement with VASP.", "The ground state's values with spin–orbit coupling are our DFT code's without it, plus the changes that VASP finds in r²SCAN, since our DFT code can't add it with our PAW files that hold 4f electrons in the core."], "caution": "Some of these results are doubtful; see the notes after them.", "structure": {"cell": {"a": 7.534, "b": 4.049, "c": 9.917}, "sites": [["Dy", "4c", 0.2314, 0.25, 0.1583], ["As", "4c", 0.0958, 0.25, 0.4607], ["Te", "4c", 0.0846, 0.25, 0.8511]], "relaxed_in": "r²SCAN", "starting_structure": "a measured one from the Crystallography Open Database"}, "values": {"static_permittivity": 24.8, "electronic_permittivity": 18.2, "ionic_permittivity": 6.58, "refractive_index": 4.27, "principal_refractive_indices": [3.942, 4.307, 4.539], "birefringence": 0.597, "reflectance_below_the_gap": 0.385, "electronic_polarisability_Å3_per_formula_unit": 15.4, "static_permittivity_tensor": [[27.7, 0, 0], [0, 26.4, 0], [0, 0, 20.3]], "electronic_permittivity_tensor": [[18.5, 0, 0], [0, 20.6, 0], [0, 0, 15.5]], "born_charges_e": [{"site": "Dy", "mean": 3.59, "tensor": [[3.88, 0, -1.0], [0, 3.36, 0], [0.04, 0, 3.52]]}, {"site": "As", "mean": -0.64, "tensor": [[-0.35, 0, -0.75], [0, -0.01, 0], [-1.05, 0, -1.56]]}, {"site": "Te", "mean": -2.95, "tensor": [[-3.53, 0, 0.18], [0, -3.35, 0], [-0.26, 0, -1.96]]}], "infrared_active_frequencies_cm-1": [70, 79, 93, 101, 106, 110, 125, 133, 133, 137, 161, 166], "permittivity_that_each_adds": [0.0, 1.01, 0.0, 0.0, 0.01, 0.23, 0.05, 1.94, 1.47, 1.01, 0.52, 0.35], "other_optical_frequencies_cm-1": [62, 67, 78, 84, 93, 98, 107, 109, 109, 119, 121, 126, 136, 142, 143, 168, 170, 183, 184, 223, 227], "highest_polar_longitudinal_frequency_cm-1": 174}, "ground_state": {"method": "r²SCAN", "program": "our DFT code", "energy_above_hull_meV_per_atom": 0, "magnetic_order_without_4f_moments": "none"}, "notes_on_the_results": {"notes": ["The k-mesh may be coarse for the vibrations. It wasn't refined further, since a small error in their forces would change the static permittivity by under 4%.", "The least direct gap is only 0.36 eV in r²SCAN, whose gaps are usually too narrow, so the electronic permittivity and the figures that grow with it may be too large. In our tests r²SCAN's ε∞ was 7% above measurement in GaAs, but 29% in Cu₂O, whose band edge has d states.", "Of the 6.58 that the ions add to the mean permittivity, 1.94 comes from the vibration at 133 cm⁻¹ (kinetic energy 56% Te and 44% Dy), 1.47 from that at 133 cm⁻¹ (51% Dy and 48% Te) and 1.01 from that at 137 cm⁻¹ (54% Dy and 45% Te). The lowest vibration that adds 0.1 or more is at 79 cm⁻¹ (52% Dy, 30% As and 18% Te), and adds 1.01. The polar vibrations' mean frequency, weighted by what each adds and taken over inverse squares, is 119 cm⁻¹.", "The lowest optical vibration's kinetic energy is 65% Dy and 35% Te, and the highest one's 97% As.", "The structure's symmetry forbids piezoelectricity.", "The remaining notes are on the crystal's structure and ground state.", "The ground state's band edges weren't searched for again with spin–orbit coupling, so its gap with that may be too wide.", "Without spin–orbit coupling, a narrow gap in r²SCAN of a compound of Sb, Te, Hg or Tl can be too wide as well as too narrow."]}, "run_times": {"this_property": ["Our DFT code, r²SCAN DFPT Γ-point phonons, permittivity and Born charges with their ground state (12 atoms, 126 k-points, 2,640-point k-mesh for the field's response in a reduced basis): 21 min on 16 vCPUs (Intel Xeon).", "Our DFT code, r²SCAN DFPT permittivity and Born charges with their ground state (12 atoms, 540 k-points, 4,368-point k-mesh for the field's response in a reduced basis): 11 min on 32 vCPUs (AMD EPYC).", "Together these used 11 vCPU-hours."]}}